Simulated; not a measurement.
{"formula": "Ba2Ir3O8", "space_group": "C2/m", "property": "band gap and magnetic moments under pressure", "method": {"name": "r²SCAN, from cells of slightly less and more volume with the shape and atoms relaxed, at 0 K", "program": "The DFT code (and the DFT code for the ground state's spin–orbit coupling)", "known_error": "In our tests of r²SCAN on nine mostly stiff crystals without moments, the gap's dE/d ln V was on average 1.0 eV from the measured one and its dE/dP 7 meV per GPa, though a soft crystal's error per GPa can be many times that, and those tests say nothing of a magnet's slopes."}, "notes": ["The remaining notes are on the crystal's structure and ground state.", "The ground state's two gaps alone don't show whether spin–orbit coupling has inverted the bands.", "r²SCAN can choose the wrong magnetic order, or give one to a crystal that really has none."], "caution": "Some of these results are doubtful; see the notes after them.", "values": {"gap_slope_with_pressure_meV_per_GPa": 7.2, "gap_slope_with_log_volume_eV": -0.79, "least_direct_gap_slope_with_log_volume_eV": -0.79, "log_moment_slope_with_log_volume": 0.6, "hydrostatic_bulk_modulus_GPa": 111}, "structure": {"cell": {"a": 11.945, "b": 6.435, "c": 5.459, "beta": 110.43}, "sites": [["Ba", "4i", 0.2837, 0, 0.8267], ["Ir", "2a", 0, 0, 0], ["Ir", "4h", 0, 0.2538, 0.5], ["O", "4i", 0.0864, 0, 0.4049], ["O", "4i", 0.4036, 0, 0.5237], ["O", "8j", 0.0894, 0.2153, 0.8799]], "relaxed_in": "r²SCAN", "starting_structure": "a calculated one from the Alexandria database"}, "ground_state": {"method": "r²SCAN", "program": "The DFT code, and the DFT code for spin–orbit coupling, in r²SCAN's locally collinear form", "energy_above_hull_meV_per_atom": 42, "band_gap_eV": 0.27, "band_gap_with_spin_orbit_eV": 0.18, "magnetic_order": "antiferromagnetic"}, "notes_on_the_results": {"notes": ["With 1% less and more volume (steps of 0.01 in ln V), and the shape and atoms relaxed, in the same magnetic order, the pressure changes by +1.12 and −1.10 GPa, which is a bulk modulus of 111 GPa. Each 1% of volume changes a by 0.62%, b by 0.23% and c by 0.16%, and the angles too.", "The r²SCAN gap changes by +9 meV when squeezed and by −7 meV when stretched, so dE/d ln V is −0.79 eV and dE/dP is 7.2 meV per GPa.", "The gap stays direct, so the least direct gap has nearly the same slope.", "The integral of the spin density's size, which is 0.16 μB per atom, changes by −0.60% when squeezed and by +0.60% when stretched, so d ln m/d ln V is 0.60.", "A slope of under 1 eV in the volume is within the method's error, so even its sign is unsure.", "Spin–orbit coupling may invert the bands, and these values, which leave it out, could then be far off.", "The remaining notes are on the crystal's structure and ground state.", "In its magnetic order, a distortion strains the crystal by up to 1.8% and shifts atoms by up to 0.08 Å, which is averaged out in the structure that is given.", "The two runs' gaps are 0.18 eV with the coupling and 0.28 eV without it. The gap with the coupling is given as it stands, so its difference from the ground state's own gap includes the change of PAW data. The spins' common axis was held where it started, and another may be lower in energy.", "With spin–orbit coupling, Ir's spin density can point many ways within each atom, and r²SCAN has no unique form for that. The run with it takes the locally collinear form, which follows the spin's direction at each point. The gap and Ir's spin can depend strongly on that choice, and on the code. The projected form, which is the DFT code's default and takes only the spin along one axis, tends to give narrower gaps, and the multicollinear form wider ones. None is known to be the most accurate.", "In r²SCAN, a gap as narrow as this crystal's is often half the real one, or less."]}, "run_times": {"this_property": ["r²SCAN relaxation in a fixed cell, 11 runs (26 atoms, 120 k-points, spin-polarised): from 42 s (1 step) to 1.7 min (6 steps) on 16 vCPUs (AMD EPYC), summing to 13 min.", "r²SCAN single point with band energies, 3 runs (26 atoms, 120 k-points, spin-polarised): from 70 s to 75 s (both of those: bands at 230 k-points) on 16 vCPUs (AMD EPYC), summing to 3.6 min.", "Together these used 4.5 vCPU-hours."]}}